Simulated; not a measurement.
{"formula": "Sr2Ga", "space_group": "I4/mmm", "property": "one free layer's structure and bands, and the energy to peel it off the crystal", "method": {"name": "r²SCAN+rVV10", "program": "dft", "known_error": "In our tests its exfoliation energies lay within the wide scatter of measurements for three crystals and 35% under the one measurement for a fourth, and of gapless layers only graphene has been compared, whose work function it put 0.3 eV too low."}, "notes": ["The layer's values leave out spin–orbit coupling.", "The layer was relaxed with about 14 Å of vacuum between its images, keeping its symmetry, and wasn't tested for distortions or unstable vibrations. Its cell is converged to about 0.3% by its stress, with any steps made between relaxations in fixed cells.", "The space group and the ground state are the bulk crystal's, as are the sizes of the errors in the later notes, though their warnings about the method hold for the layer too."], "caution": "Some of these results are doubtful; see the notes after them.", "values": {"exfoliation_energy_meV_per_Å2": 47.8, "exfoliation_energy_meV_per_atom": 246, "layer_band_gap_eV": 0.0, "layer_states_at_fermi_level_per_eV_per_atom": 0.87, "layer_work_function_eV": 2.66, "layer_magnetic_order": "none", "layer_thickness_between_outermost_nuclei_Å": 3.59, "layer_strain_when_freed_percent": -0.4, "layer_spacing_in_the_crystal_Å": 7.15, "shortest_contact_between_layers_Å": 4.45}, "structure": {"free_layer": {"layer_group_in_its_standard_setting": "p4/mmm", "cell": {"a": 3.911, "b": 3.911, "gamma": 90.0}, "columns": ["element", "x", "y", "height_Å"], "atoms": [["Sr", 0.0, 0.0, -1.795], ["Sr", 0.0, 0.0, 1.795], ["Ga", 0.5, 0.5, 0.0]], "relaxed_in": "r²SCAN+rVV10"}, "bulk_crystal": {"cell": {"a": 3.926, "c": 14.3}, "sites": [["Sr", "4e", 0, 0, 0.3715], ["Ga", "2a", 0, 0, 0]], "relaxed_in": "r²SCAN+rVV10", "starting_structure": "a calculated one from the Alexandria database"}}, "ground_state": {"method": "r²SCAN+rVV10", "program": "dft", "energy_above_hull_meV_per_atom": 39, "magnetic_order": "none"}, "notes_on_the_results": {"notes": ["Those differ slightly, which adds to the error of any difference between the runs, and can by itself fail a check.", "The shortest contact between the crystal's layers is Sr–Sr, which may be partly a chemical bond, unlike those in the van der Waals crystals of our tests.", "The remaining notes are on the crystal's structure and ground state.", "Another structure of this formula, one from Alexandria in space group C2/m, lies 26 meV per atom below the crystal."]}, "run_times": {"this_property": ["r²SCAN+rVV10 single point (3 atoms, 1,960 k-points): 17 s on 4 vCPUs (AMD EPYC).", "r²SCAN+rVV10 single point (3 atoms, 1,960 k-points): 38 s on 16 vCPUs (Intel Xeon).", "r²SCAN+rVV10 single point, 2 runs (3 atoms, 196 k-points, cell with vacuum): 7 to 9 s each on 4 vCPUs (AMD EPYC).", "r²SCAN+rVV10 relaxation in a fixed cell, 3 runs (3 atoms, 196 k-points, cell with vacuum, 3 steps): 17 to 22 s each on 4 vCPUs (AMD EPYC), summing to 59 s.", "r²SCAN+rVV10 single point with band energies (3 atoms, 196 k-points, bands at 111 k-points, cell with vacuum): 13 s on 4 vCPUs (AMD EPYC).", "Together these used 17 vCPU-minutes."]}}